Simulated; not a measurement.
{"formula": "CdAlAsSe", "space_group": "R3m", "property": "refractive index and optical absorption", "method": {"name": "r²SCAN+rVV10 by independent particles, moved to HSE06's gap, without excitons, local fields, phonons or spin–orbit coupling", "program": "dft", "known_error": "In our tests on 54 crystals with direct gaps over 1.2 eV, it missed the refractive index measured below the gap by 3% on average, while Abbe numbers were about a quarter too high, and absorption near the edge was often only half the measured."}, "notes": ["The onsets share the error of HSE06's gap. In our tests on 150 semiconductors to which it gave 1 to 4 eV, HSE06 missed the measured gap by 0.3 eV on average, and was up to about 1 eV too narrow in ionic ones.", "The remaining notes are on the crystal's structure and ground state.", "The gap in r²SCAN+rVV10 is typically 20 to 30% too narrow, by our tests."], "caution": "Some of these results are doubtful; see the notes after them.", "structure": {"cell": {"a": 4.104, "c": 20.662}, "sites": [["Cd", "3a", 0, 0, 0], ["Al", "3a", 0, 0, 0.4935], ["As", "3a", 0, 0, 0.1254], ["Se", "3a", 0, 0, 0.6106]], "relaxed_in": "r²SCAN+rVV10", "starting_structure": "a calculated one, made by putting other elements into a structure from the Materials Project or the Crystallography Open Database and relaxing it with the learned potential PET-OMat"}, "values": {"refractive_index_at_long_wavelengths": 2.68, "electronic_permittivity": 7.2, "refractive_index_at_589_nm": 3.0, "refractive_index_at_589_nm_by_polarisation": {"across c": 2.99, "along c": 3.03}, "birefringence_at_long_wavelengths": 0.071, "birefringence_at_589_nm": 0.044, "abbe_number": null, "onset_of_direct_absorption_at_1_per_μm_eV": 2.09, "onset_above_band_gap_eV": 0.07, "onset_of_direct_absorption_at_10_per_μm_eV": 3.29, "direct_absorption_at_589_nm_per_μm": 1.1, "efficiency_of_an_ideal_solar_cell_0.5_μm_thick_by_direct_absorption_percent": 19.6}, "ground_state": {"method": "r²SCAN+rVV10", "program": "dft", "energy_above_hull_meV_per_atom": 11, "magnetic_order": "none"}, "notes_on_the_results": {"notes": ["Every transition is moved up by 0.39 eV, which makes the least direct gap 2.01 eV, as in HSE06. That is also its band gap.", "The transition across r²SCAN+rVV10's least direct gap, at Γ, is allowed: its Kane energy 2|p|²/m is 7.9 eV, as a mean over polarisations (12 across c and 0.00 along c). That is summed over the 2 transitions within about 0.03 eV of the lowest.", "Some polarisation reaches 1 per μm at 2.05 eV, and at 2.31 eV all of them do, a spread of 0.27 eV. By axis, it is first reached at 2.05 eV across c and 2.31 eV along c.", "Up to 9 eV, the mean ε₂, smoothed, has a peak of 16 at 5.0 eV.", "Light of 589 nm lies above the direct gap, so the index there is the real part of a complex one, which we haven't tested and which can change fast with the wavelength. The mean index rises by 0.1941 from 656 to 486 nm, for an Abbe number of 10.3, which doesn't count, since the crystal absorbs at or near those wavelengths.", "Sunlight (AM1.5G) offers 14.3 mA/cm² above the band gap of 2.01 eV, of which a film 500 nm thick on a mirror, with no reflection at its front, absorbs 12.5. With only the radiative loss of a perfect absorber with that gap, a film's efficiency would be 19.6%.", "Spin–orbit coupling, which is left out, narrows the least direct gap by 0.12 eV, and may move the onsets by as much."]}, "run_times": {"this_property": ["HSE06 single point (4 atoms, 108 k-points): 7 s on 16 vCPUs (AMD EPYC).", "r²SCAN+rVV10 single point with independent-particle optics, 2 runs (4 atoms, 196 k-points): 21 s (1 k-point for the optics, 8 empty bands) and 2.7 min (20 empty bands) on 4 vCPUs (Intel Xeon).", "Together these used 14 vCPU-minutes."]}}